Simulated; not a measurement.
{"formula": "Yb4Mg3H14", "space_group": "P-62m", "property": "lattice thermal conductivity", "of": {"temperature_K": 300}, "method": {"name": "harmonic phonons by finite displacements in r²SCAN", "program": "Our DFT code for the forces and phonopy 4.13 for the interpolation, with our own scripts for the force constants and sums", "known_error": "In our tests of r²SCAN, 11 of 136 crystals with a measured structure had an imaginary mode, and in 7 crystals whose lowest mode was at 20i to 73i cm⁻¹, VASP's lay within 9 cm⁻¹ of it."}, "notes": ["The values leave out spin–orbit coupling.", "The remaining notes are on the crystal's structure and ground state.", "r²SCAN binds trivalent Yb too weakly, by about 0.6 eV for each Yb atom beyond its usual error, and divalent YbCl₂ by 0.4, in our tests against measurement.", "r²SCAN puts ytterbium's filled 4f states too high, so the real gap may be much wider than r²SCAN's.", "With spin–orbit coupling a gap in r²SCAN is usually too narrow, so it needn't be nearer the real one than the gap without."], "caution": "Some of these results are doubtful; see the notes after them.", "values": {"conductivity_W_per_m_K": null}, "structure": {"cell": {"a": 6.115, "c": 6.712}, "sites": [["Yb", "2c", "1/3", "2/3", 0], ["Yb", "2e", 0, 0, 0.2339], ["Mg", "3g", 0.4383, 0, 0.5], ["H", "2d", "1/3", "2/3", 0.5], ["H", "3f", 0.7367, 0, 0], ["H", "3g", 0.7739, 0, 0.5], ["H", "6i", 0.382, 0, 0.2163]], "relaxed_in": "r²SCAN", "starting_structure": "a calculated one from the Materials Project"}, "ground_state": {"method": "r²SCAN", "program": "our DFT code", "energy_above_hull_meV_per_atom": 14, "magnetic_order": "none"}, "notes_on_the_results": {"notes": ["No conductivity was calculated, since the Boltzmann equation needs every phonon to be real.", "There are imaginary modes at 3 of the 4 wavevectors that were calculated. The lowest calculated mode is 119i cm⁻¹ at Γ. It has 66% of its kinetic energy on H and 34% on Yb, and moves the atoms mostly along c. H moves furthest. So the crystal would distort at 0 K, unless zero-point motion prevents it. Heat can make such a structure stable, which harmonic phonons can't show."]}, "run_times": {"this_property": ["Our DFT code, r²SCAN single point (21 atoms, 288 k-points): 32 s on 4 vCPUs (AMD EPYC).", "Our DFT code, r²SCAN single point, 62 runs: from 17 s (21 atoms, 288 k-points) to 71 s (42 atoms, 144 k-points) on 16 vCPUs (AMD EPYC), summing to 49 min.", "Our DFT code, r²SCAN DFPT permittivity and Born charges with their ground state (21 atoms, 6×6×6 k-mesh, 6×6×6 k-mesh for the field's response in a reduced basis): 1.8 min on 16 vCPUs (AMD EPYC).", "phonopy, phonon spectrum and thermal properties from given force constants (21 atoms): 5 s on 4 vCPUs (AMD EPYC).", "phonopy, phonon density of states from given force constants (21 atoms): 3 s on 4 vCPUs (AMD EPYC).", "Together these used 14 vCPU-hours."]}}